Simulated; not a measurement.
{"formula": "Y(SeO4)F", "space_group": "C2/m", "property": "band gap under pressure", "method": {"name": "r²SCAN, from cells of slightly less and more volume with the shape and atoms relaxed, at 0 K", "program": "dft", "known_error": "In our tests of r²SCAN on nine mostly stiff crystals without moments, the gap's dE/d ln V was on average 1.0 eV from the measured one and its dE/dP 7 meV per GPa, though a soft crystal's error per GPa can be many times that."}, "notes": ["The remaining notes are on the crystal's structure and ground state.", "The gap in r²SCAN is typically 20 to 30% too narrow, by our tests."], "structure": {"cell": {"a": 9.065, "b": 7.114, "c": 6.657, "beta": 106.1}, "sites": [["Y", "4i", 0.2053, 0, 0.1199], ["Se", "4i", 0.35, 0, 0.7188], ["O", "4i", 0.2392, 0, 0.4824], ["O", "4i", 0.469, 0, 0.2686], ["O", "8j", 0.1922, 0.3228, 0.1438], ["F", "4i", 0.0226, 0, 0.8258]], "relaxed_in": "r²SCAN", "starting_structure": "a calculated one from the Alexandria database"}, "values": {"gap_slope_with_pressure_meV_per_GPa": 69.2, "gap_slope_with_log_volume_eV": -5.12, "least_direct_gap_slope_with_log_volume_eV": -5.82, "hydrostatic_bulk_modulus_GPa": 74.0}, "ground_state": {"method": "r²SCAN", "program": "dft", "energy_above_hull_meV_per_atom": 0, "band_gap_eV": 5.06, "magnetic_order": "none"}, "notes_on_the_results": {"notes": ["With 2% less and more volume (steps of 0.02 in ln V), and the shape and atoms relaxed, the pressure changes by +1.54 and −1.42 GPa, which is a bulk modulus of 74.0 GPa. Each 1% of volume changes a by 0.43%, b by 0.28% and c by 0.34%, and the angles too.", "The r²SCAN gap changes by +99 meV when squeezed and by −106 meV when stretched, so dE/d ln V is −5.12 eV and dE/dP is 69.2 meV per GPa.", "The least direct gap changes by +117 meV when squeezed and by −116 meV when stretched, so its dE/d ln V is −5.82 eV and its dE/dP is 78.7 meV per GPa."]}, "run_times": {"this_property": ["r²SCAN relaxation in a fixed cell, 7 runs (14 atoms, 192 k-points): from 13 s (2 steps) to 23 s (6 steps) on 16 vCPUs (AMD EPYC), summing to 2.0 min.", "r²SCAN single point with band energies, 3 runs (14 atoms, 48 k-points, bands at 61 k-points): 12 to 14 s each on 4 vCPUs (AMD EPYC), summing to 39 s.", "Together these used 35 vCPU-minutes."]}}